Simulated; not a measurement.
{"formula": "B4C", "space_group": "Cm", "property": "relaxed structure and ground state", "method": {"name": "AM05", "program": "VASP 6.6.1", "in_general": "The crystal is relaxed with density functional theory in VASP, a plane-wave PAW code, using AM05, a GGA functional, with spin. DFT starts from a learned potential's guess (PET-MAD or PET-OMat) where that lies near the starting structure, and from the starting structure too where the guess goes far. A few collinear magnetic orders are tried wherever a moment survives, and the relaxation keeps the starting symmetry unless such an order lowers it. All this is at 0 K, for perfectly ordered crystals, without zero-point energy, spin–orbit coupling, a Hubbard U or long-range dispersion forces. VASP gives the energies, forces and stresses, and our own optimiser moves the atoms and the cell, with the stress corrected for the finite cutoff.", "caveats": ["Real boron carbide has mostly B₁₁C icosahedra and C–B–C chains, and is rhombohedral because the C takes different places in different icosahedra. In this ordered monoclinic model it always takes the same."]}, "values": {"volume_Å3_per_atom": 7.16, "density_g_per_cm3": 2.56, "band_gap_eV": 2.83, "least_direct_gap_eV": 3.0, "magnetic_order": "none"}, "structure": {"cell": {"a": 8.741, "b": 5.577, "c": 5.027, "beta": 118.73}, "sites": [["B", "2a", 0, 0, 0], ["B", "2a", 0.1847, 0, 0.6573], ["B", "2a", 0.3825, 0, 0.6308], ["B", "2a", 0.6932, 0, 0.8065], ["B", "4b", 0.0246, 0.1625, 0.3246], ["B", "4b", 0.1324, 0.2568, 0.1177], ["B", "4b", 0.2502, 0.2545, 0.5141], ["B", "4b", 0.3558, 0.1609, 0.303], ["C", "2a", 0.1962, 0, 0.9947], ["C", "2a", 0.5713, 0, 0.9224], ["C", "2a", 0.8186, 0, 0.7004]], "relaxed_in": "AM05", "starting_structure": "a calculated one from the Materials Project", "before_relaxation": {"space_group": "Cm", "cell": {"a": 8.755, "b": 5.594, "c": 5.046, "beta": 118.8}, "sites": [["B", "2a", 0, 0, 0], ["B", "2a", 0.1852, 0, 0.6566], ["B", "2a", 0.3833, 0, 0.631], ["B", "2a", 0.6939, 0, 0.8082], ["B", "4b", 0.0248, 0.1625, 0.3239], ["B", "4b", 0.1327, 0.2569, 0.1184], ["B", "4b", 0.2509, 0.2544, 0.5141], ["B", "4b", 0.3566, 0.161, 0.3039], ["C", "2a", 0.1964, 0, 0.9943], ["C", "2a", 0.5729, 0, 0.9228], ["C", "2a", 0.8176, 0, 0.7012]]}}, "notes_on_the_results": {"notes": ["Relaxed B₄C: space group Cm, 15 atoms in the primitive cell, 7.16 Å³ per atom, 2.56 g/cm³", "Neighbours: B1 and B6 have 2 C at 1.58 to 1.75 Å and 4 B at 1.75 to 1.79 Å. B2, B3 and B7 have 1 C at 1.60 to 1.65 Å and 5 B at 1.74 to 1.82 Å. B4 has 2 C at 1.43 and 1.44 Å (178° apart). B5 has 6 B at 1.73 to 1.82 Å. B8 has 5 B (1 at 1.73 and 4 at 1.79 Å) and 1 C at 1.75 Å. C1 has 6 B (1 at 1.65, 1 at 1.73 and 4 at 1.75 Å). C2 and C3 have 4 B at 1.43 to 1.61 Å.", "Elemental C couldn't be calculated in AM05, so there is no formation energy.", "Magnetism: no moments survive from a start with parallel spins.", "Band gap (AM05): 2.83 eV, indirect, from the zone-boundary point k = (1, 0, 0) to the zone-boundary point k = (0, 0, 0.5). The least direct gap is 3.00 eV, at the zone-boundary point k = (0, 0, 0.5). Here k is in the reciprocal axes of the conventional cell."]}, "run_times": {"this_calculation": ["The learned potential PET-MAD, first guess at the structure, which DFT may not use (15 atoms): 10 s on 4 vCPUs (AMD EPYC).", "VASP, AM05 single point, 2 runs (15 atoms): 29 s (189 k-points) and 47 s (48 k-points, spin-polarised, light settings) on 32 vCPUs (AMD EPYC).", "The learned potential PET-OMat, finite-difference Hessian to precondition DFT's relaxation (15 atoms): 10 s on 4 vCPUs (AMD EPYC).", "VASP, AM05 relaxation (15 atoms, 48 k-points, 4 steps): 47 s on 32 vCPUs (AMD EPYC).", "VASP, AM05 single point with band energies (15 atoms, 80 k-points, bands at 169 k-points): 45 s on 32 vCPUs (AMD EPYC).", "Together these used 91 vCPU-minutes."]}}